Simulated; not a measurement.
{"formula": "TaRuRhZn", "space_group": "F-43m", "property": "plasma frequency and Fermi velocity", "method": {"name": "r²SCAN", "program": "The DFT code and BoltzTraP2 26.3.1", "known_error": "In our tests on 28 metals, its plasma frequencies missed the measured ones by 13% in the median and were mostly too high, most of all in the magnets Fe and FeSn, at 1.7 and 2.6 times the measured."}, "notes": ["BoltzTraP2 interpolated the bands from 286 irreducible k-points. The sums over the Fermi surface are at 300 K, without spin–orbit coupling. The plasma frequency is Drude's, unscreened. All electrons are taken to have one mean free path λ, which isn't calculated. Correlations that make electrons heavier are left out."], "structure": {"cell": {"a": 6.139}, "sites": [["Ta", "4a", 0, 0, 0], ["Ru", "4c", 0.25, 0.25, 0.25], ["Rh", "4d", 0.75, 0.75, 0.75], ["Zn", "4b", 0.5, 0.5, 0.5]], "relaxed_in": "r²SCAN", "starting_structure": "a calculated one from the Alexandria database"}, "values": {"plasma_frequency_eV": 1.87, "rms_fermi_velocity_1e5_m_per_s": 4.84, "resistivity_times_mean_free_path_1e-16_ohm_m2": 72.3}, "ground_state": {"method": "r²SCAN", "program": "dft", "energy_above_hull_meV_per_atom": 0, "magnetic_order": "none"}, "notes_on_the_results": {"notes": ["On their own k-mesh, these sums have 0.083 states per eV and atom at the Fermi level."]}, "run_times": {"this_property": ["r²SCAN single point with band energies, 5 runs (4 atoms, 9×9×9 k-mesh): from 8 s (bands at 56 k-points) to 15 s (bands at 120 k-points) on 4 vCPUs (AMD EPYC), summing to 62 s.", "BoltzTraP2, band interpolation and Boltzmann transport, 3 runs (4 atoms, 5 bands): from 10 s (120 irreducible k-points) to 13 s (56 irreducible k-points) on 4 vCPUs (Intel Xeon), summing to 34 s.", "Together these used 6.4 vCPU-minutes."]}}